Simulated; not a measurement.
{"material": "Na(110) on SrO-ended SrTiO₃(001) (cubic perovskite structure)", "family": "metal films on oxides and halides", "design": {"metal": "Na(110)", "substrate": "SrTiO3(001):SrO"}, "interface": "Na(110) on SrO-ended SrTiO₃(001) (cubic perovskite structure)", "metal_structure": "bcc", "model": "A clean film on a clean face, at 0 K. It is strained to a common cell with at least six of its atoms to a layer, and never to a smaller one or a multiple of that, even where the two lattices match, so it usually meets the face at many different sites. The work of adhesion is the work to part them, or twice the metal's surface energy if that is less. The contact angle follows from it by the Young–Dupré equation.", "method": "r²SCAN+rVV10 with PAW at 450 eV, in the DFT code. The learned potential PET-MAD searched for the face's reconstruction and the film's placing, and DFT relaxed the lowest that it found, with the ceramic's lower half held and the film's outer layers rigid. There is no dipole correction. Each material's crystal and surface energy, and an insulator's band edges, were calculated once beforehand, and aren't among this design's timed runs.", "check_against_measurements": {"summary": "The work of adhesion was compared with published wetting, mostly read at second hand (Harding 1970, Ogino 1973, Li 1992, Gladkikh 2015, and others). Nearly all is of liquid drops, whose works were divided by 0.78, the median ratio of the liquids' measured tensions to the calculated surface energies. On 46 pairs, changes were 0.73 J/m² off, against 0.84 for predicting none, but changes of substrate alone were no better than predicting none, and Fe, Co and Ni on silica came out about 1 J/m² too low. So the least change is supported only for a change of metal. A single contact angle, fitted to all pairs, does better, at 0.60. Pairs that reacted in the laboratory were left out, though some are allowed here, such as Ti on MgO. The angle was not scored, and the height and the barrier are unchecked. Three pairs that were found later, on Y₂O₃ and BaTiO₃, were missed by 0.4 to 0.6 J/m², and leave those figures nearly as they are. Only 16 of the listed crystals were compared, so the rest are unchecked, as are films of Sb, Bi and compounds.", "properties": {"work of adhesion": {"bar": "missed, with an error in a change of 0.73 J/m² where at most 0.45 was allowed, and 73% of signs right where 80% were needed", "least_change_taken_as_resolved": "0.8 J/m²"}}, "failed": {"a work of adhesion's change between two substrates": "an error in a change of 0.68 J/m², against a bar of 0.45 and 0.60 for predicting no change"}}, "known_limit": "The work to part is the strained film's, while the metal's surface energy is the unstrained one. The contact angle, the cap on the work of adhesion and any interface energy therefore mix the two, and may be biased where the strain changes the film's area by over 5%, as it does in this cell. The size of that bias wasn't calculated.", "warnings": ["A barrier below about 1 eV may be no barrier at all, since r²SCAN's Fermi level stops near its own conduction edge, which lies up to 0.8 eV below HSE06's.", "There is no Hubbard U, and no spin unless the metal is a magnet, so electrons that pass to the oxide's cations are poorly described."], "caution": "Some of these results are doubtful; see the notes after them.", "work_of_adhesion_J_per_m2": 0.53, "work_to_part_J_per_m2": 0.55, "work_to_part_before_sides_relax_J_per_m2": 0.72, "work_to_part_by_PET_MAD_J_per_m2": 0.21, "given_back_as_sides_relax_J_per_m2": {"film": 0.12, "ceramic": 0.04}, "contact_angle_degrees": 0, "metal_surface_energy_J_per_m2": 0.26, "ceramic_surface_energy_mean_of_both_faces_J_per_m2": 1.43, "first_layer_above_highest_ceramic_atom_angstrom": 2.52, "first_layer_to_nearest_ceramic_atom": {"Na–Sr": {"least_angstrom": 3.66, "mean_angstrom": 3.81, "film_atoms": 9, "film_atoms_near_the_least": 8, "near_means_within_angstrom": 0.35}, "Na–O": {"least_angstrom": 2.25, "mean_angstrom": 2.61, "film_atoms": 9, "film_atoms_near_the_least": 8, "near_means_within_angstrom": 0.35}, "Na–Ti": {"least_angstrom": 4.21, "mean_angstrom": 4.54, "film_atoms": 9, "film_atoms_near_the_least": 8, "near_means_within_angstrom": 0.35}}, "in_the_top_angstrom_of_a_cell_of_the_bare_face": "1 O and 1 Sr", "area_angstrom2": 121.5, "film_principal_strains": [0.0691, 0.0079], "angle_as_laid_between_film_shortest_in_plane_bond_and_face_shortest_repeat_degrees": 26.6, "k_mesh": [3, 3, 1], "electron_barrier_with_HSE06_edges_eV": 0.28, "ceramic_HSE06_gap_on_its_mesh_eV": 3.36, "barrier_range_over_the_middle_atoms_eV": 0.1, "barrier_definition": "The bulk's HSE06 conduction edge, lined up on the electrostatic potential at the slab's middle atoms, less the slab's r²SCAN+rVV10 Fermi level. The range is the span of those atoms' line-ups. That span is between single sites of a thin, relaxed slab, and isn't the mean's error. In 173 test designs the innermost atoms alone moved the mean by at most about 0.25 eV.", "bulk_HSE06_and_r2SCAN_edges_seconds_on_16_CPUs": 19, "structure_relaxed_by_PET_MAD": {"cell_angstrom": [[7.794, 7.794, 0.0], [-7.794, 7.794, 0.0], [0.0, 0.0, 32.471]], "elements": ["Sr", "Sr", "Sr", "Sr", "Sr", "Sr", "Sr", "Sr", "O", "O", "O", "O", "O", "O", "O", "O", "Ti", "Ti", "Ti", "Ti", "Ti", "Ti", "Ti", "Ti", "O", "O", "O", "O", "O", "O", "O", "O", "O", "O", "O", "O", "O", "O", "O", "O", "Sr", "Sr", "Sr", "Sr", "Sr", "Sr", "Sr", "Sr", "O", "O", "O", "O", "O", "O", "O", "O", "Ti", "Ti", "Ti", "Ti", "Ti", "Ti", "Ti", "Ti", "O", "O", "O", "O", "O", "O", "O", "O", "O", "O", "O", "O", "O", "O", "O", "O", "Sr", "Sr", "Sr", "Sr", "Sr", "Sr", "Sr", "Sr", "O", "O", "O", "O", "O", "O", "O", "O", "Ti", "Ti", "Ti", "Ti", "Ti", "Ti", "Ti", "Ti", "O", "O", "O", "O", "O", "O", "O", "O", "O", "O", "O", "O", "O", "O", "O", "O", "Na", "Na", "Na", "Na", "Na", "Na", "Na", "Na", "Na", "Na", "Na", "Na", "Na", "Na", "Na", "Na", "Na", "Na", "Na", "Na", "Na", "Na", "Na", "Na", "Na", "Na", "Na", "Na", "Na", "Na", "Na", "Na", "Na", "Na", "Na", "Na"], "positions_angstrom": [[-3.905, 3.907, 15.036], [-3.926, 7.762, 15.057], [-7.812, 7.772, 15.076], [-0.01, 3.927, 15.042], [-0.001, 7.774, 15.038], [0.004, 11.699, 15.044], [-3.876, 11.731, 15.044], [3.893, 7.79, 15.038], [5.84, 9.743, 15.327], [-1.951, 5.848, 15.244], [1.982, 13.621, 15.249], [1.975, 1.998, 15.328], [1.971, 5.844, 15.246], [1.948, 9.747, 15.32], [-1.961, 9.706, 15.323], [5.841, 5.848, 15.244], [-1.949, 1.954, 13.345], [-1.958, 5.852, 13.343], [-5.852, 5.849, 13.348], [-5.85, 9.752, 13.355], [1.946, 5.846, 13.342], [1.939, 9.743, 13.337], [-1.962, 9.738, 13.346], [-1.951, 13.645, 13.346], [3.899, 9.741, 13.341], [-3.895, 5.845, 13.286], [0.006, 13.639, 13.313], [0.004, 1.952, 13.364], [0.004, 5.846, 13.307], [0.0, 9.738, 13.348], [-3.895, 9.741, 13.338], [3.903, 5.848, 13.287], [-1.947, 3.889, 13.322], [-1.95, 7.796, 13.311], [-5.849, 7.804, 13.35], [1.952, 3.895, 13.31], [1.952, 7.802, 13.322], [1.947, 11.682, 13.312], [-1.944, 11.68, 13.331], [5.853, 7.802, 13.323], [-3.9, 3.906, 11.278], [-3.902, 7.791, 11.28], [0.001, -0.003, 11.282], [-0.002, 3.904, 11.277], [-0.004, 7.788, 11.276], [-0.005, 11.698, 11.279], [3.895, 3.903, 11.28], [3.896, 7.788, 11.278], [-1.942, 1.948, 11.368], [-1.941, 5.841, 11.343], [-5.849, 5.853, 11.347], [1.944, 1.942, 11.369], [1.948, 5.849, 11.343], [1.948, 9.739, 11.365], [-1.946, 9.744, 11.365], [5.856, 5.842, 11.347], [-1.949, 1.949, 9.406], [-1.949, 5.846, 9.406], [-5.846, 5.846, 9.406], [1.948, 1.949, 9.406], [1.948, 5.846, 9.406], [1.948, 9.743, 9.406], [-1.949, 9.743, 9.406], [5.846, 5.846, 9.406], [3.897, 9.743, 9.406], [-3.897, 5.846, 9.406], [-0.0, 13.64, 9.406], [0.0, 1.949, 9.406], [-0.0, 5.846, 9.406], [0.0, 9.743, 9.406], [-3.897, 9.743, 9.406], [3.897, 5.846, 9.406], [-1.949, 3.897, 9.406], [-1.949, 7.794, 9.406], [-5.846, 7.794, 9.406], [1.948, 3.897, 9.406], [1.948, 7.794, 9.406], [1.948, 11.691, 9.406], [-1.949, 11.691, 9.406], [5.846, 7.794, 9.406], [-3.884, 3.912, 7.338], [-3.884, 7.809, 7.338], [0.014, 0.015, 7.338], [0.014, 3.912, 7.338], [0.014, 7.809, 7.338], [0.014, 11.706, 7.338], [3.911, 3.912, 7.338], [3.911, 7.809, 7.338], [5.834, 9.734, 7.431], [-1.96, 5.836, 7.431], [1.937, 13.63, 7.431], [1.937, 1.939, 7.431], [1.937, 5.836, 7.431], [1.937, 9.734, 7.431], [-1.96, 9.734, 7.431], [5.834, 5.836, 7.431], [-1.901, 1.997, 5.595], [-1.901, 5.894, 5.595], [-5.798, 5.894, 5.595], [1.996, 1.997, 5.595], [1.996, 5.894, 5.595], [1.996, 9.791, 5.595], [-1.901, 9.791, 5.595], [5.893, 5.894, 5.595], [3.851, 9.705, 5.501], [-3.943, 5.808, 5.501], [-0.046, 13.602, 5.501], [-0.046, 1.911, 5.501], [-0.046, 5.808, 5.501], [-0.046, 9.705, 5.501], [-3.943, 9.705, 5.501], [3.851, 5.808, 5.501], [-1.991, 3.857, 5.5], [-1.991, 7.754, 5.5], [-5.888, 7.754, 5.5], [1.906, 3.857, 5.5], [1.906, 7.754, 5.5], [1.906, 11.651, 5.5], [-1.991, 11.651, 5.5], [5.803, 7.754, 5.5], [-1.969, 17.615, 17.662], [-4.271, 13.975, 18.46], [2.058, 17.951, 17.618], [-4.204, 21.123, 18.469], [-5.945, 17.523, 17.647], [-0.282, 21.496, 18.519], [0.771, 15.298, 19.004], [-8.776, 20.27, 18.655], [-2.09, 25.024, 17.628], [0.35, 18.43, 20.937], [-1.734, 14.972, 21.204], [-3.372, 11.49, 20.989], [-2.233, 20.891, 21.324], [-4.063, 17.605, 20.853], [-5.873, 14.212, 21.367], [-4.439, 23.74, 21.022], [-6.489, 20.225, 21.241], [-8.28, 16.834, 20.901], [-1.845, 17.994, 23.995], [-3.577, 14.53, 23.995], [2.485, 18.86, 23.995], [-4.443, 20.592, 23.995], [-6.175, 17.128, 23.995], [-0.113, 21.458, 23.995], [0.753, 15.396, 23.995], [-8.773, 19.726, 23.995], [-2.711, 24.056, 23.995], [0.32, 18.427, 26.971], [-1.412, 14.963, 26.971], [-3.144, 11.499, 26.971], [-2.278, 21.025, 26.971], [-4.01, 17.561, 26.971], [-5.742, 14.097, 26.971], [-4.876, 23.623, 26.971], [-6.608, 20.159, 26.971], [-8.34, 16.695, 26.971]]}, "structure_relaxed_by_DFT": {"cell_angstrom": [[7.794, 7.794, 0.0], [-7.794, 7.794, 0.0], [0.0, 0.0, 32.471]], "elements": ["Sr", "Sr", "Sr", "Sr", "Sr", "Sr", "Sr", "Sr", "O", "O", "O", "O", "O", "O", "O", "O", "Ti", "Ti", "Ti", "Ti", "Ti", "Ti", "Ti", "Ti", "O", "O", "O", "O", "O", "O", "O", "O", "O", "O", "O", "O", "O", "O", "O", "O", "Sr", "Sr", "Sr", "Sr", "Sr", "Sr", "Sr", "Sr", "O", "O", "O", "O", "O", "O", "O", "O", "Ti", "Ti", "Ti", "Ti", "Ti", "Ti", "Ti", "Ti", "O", "O", "O", "O", "O", "O", "O", "O", "O", "O", "O", "O", "O", "O", "O", "O", "Sr", "Sr", "Sr", "Sr", "Sr", "Sr", "Sr", "Sr", "O", "O", "O", "O", "O", "O", "O", "O", "Ti", "Ti", "Ti", "Ti", "Ti", "Ti", "Ti", "Ti", "O", "O", "O", "O", "O", "O", "O", "O", "O", "O", "O", "O", "O", "O", "O", "O", "Na", "Na", "Na", "Na", "Na", "Na", "Na", "Na", "Na", "Na", "Na", "Na", "Na", "Na", "Na", "Na", "Na", "Na", "Na", "Na", "Na", "Na", "Na", "Na", "Na", "Na", "Na", "Na", "Na", "Na", "Na", "Na", "Na", "Na", "Na", "Na"], "positions_angstrom": [[-3.896, 3.893, 15.023], [-3.898, 7.797, 15.023], [-7.79, 7.795, 15.048], [-0.006, 3.897, 15.015], [-0.004, 7.795, 15.007], [0.004, 11.69, 15.022], [-3.894, 11.695, 15.003], [3.892, 7.793, 15.028], [5.838, 9.755, 15.29], [-1.945, 5.857, 15.28], [1.967, 13.628, 15.285], [1.96, 1.958, 15.27], [1.943, 5.838, 15.275], [1.94, 9.728, 15.286], [-1.948, 9.753, 15.273], [5.84, 5.838, 15.278], [-1.948, 1.946, 13.333], [-1.951, 5.846, 13.324], [-5.844, 5.846, 13.331], [-5.846, 9.742, 13.323], [1.947, 5.845, 13.318], [1.948, 9.741, 13.325], [-1.949, 9.745, 13.32], [-1.946, 13.642, 13.325], [3.896, 9.74, 13.31], [-3.895, 5.845, 13.302], [0.003, 13.642, 13.315], [-0.001, 1.946, 13.312], [-0.001, 5.846, 13.299], [0.0, 9.743, 13.3], [-3.896, 9.744, 13.294], [3.897, 5.848, 13.301], [-1.95, 3.898, 13.306], [-1.95, 7.796, 13.301], [-5.845, 7.792, 13.312], [1.947, 3.897, 13.294], [1.948, 7.792, 13.302], [1.95, 11.688, 13.308], [-1.946, 11.694, 13.295], [5.848, 7.796, 13.317], [-3.897, 3.896, 11.277], [-3.898, 7.793, 11.276], [0.0, 0.0, 11.279], [-0.002, 3.896, 11.275], [-0.001, 7.795, 11.273], [0.001, 11.692, 11.276], [3.897, 3.897, 11.274], [3.898, 7.796, 11.277], [-1.949, 1.947, 11.348], [-1.949, 5.845, 11.343], [-5.847, 5.844, 11.347], [1.944, 1.943, 11.343], [1.948, 5.846, 11.342], [1.95, 9.742, 11.345], [-1.947, 9.743, 11.341], [5.85, 5.852, 11.346], [-1.949, 1.949, 9.406], [-1.949, 5.846, 9.406], [-5.846, 5.846, 9.406], [1.948, 1.949, 9.406], [1.948, 5.846, 9.406], [1.948, 9.743, 9.406], [-1.949, 9.743, 9.406], [5.846, 5.846, 9.406], [3.897, 9.743, 9.406], [-3.897, 5.846, 9.406], [0.0, 13.64, 9.406], [0.0, 1.949, 9.406], [0.0, 5.846, 9.406], [0.0, 9.743, 9.406], [-3.897, 9.743, 9.406], [3.897, 5.846, 9.406], [-1.949, 3.897, 9.406], [-1.949, 7.794, 9.406], [-5.846, 7.794, 9.406], [1.948, 3.897, 9.406], [1.948, 7.794, 9.406], [1.948, 11.691, 9.406], [-1.949, 11.691, 9.406], [5.846, 7.794, 9.406], [-3.884, 3.912, 7.338], [-3.884, 7.809, 7.338], [0.014, 0.015, 7.338], [0.014, 3.912, 7.338], [0.014, 7.809, 7.338], [0.014, 11.706, 7.338], [3.911, 3.912, 7.338], [3.911, 7.809, 7.338], [5.834, 9.734, 7.431], [-1.96, 5.836, 7.431], [1.937, 13.63, 7.431], [1.937, 1.939, 7.431], [1.937, 5.836, 7.431], [1.937, 9.734, 7.431], [-1.96, 9.734, 7.431], [5.834, 5.836, 7.431], [-1.901, 1.997, 5.595], [-1.901, 5.894, 5.595], [-5.798, 5.894, 5.595], [1.996, 1.997, 5.595], [1.996, 5.894, 5.595], [1.996, 9.791, 5.595], [-1.901, 9.791, 5.595], [5.893, 5.894, 5.595], [3.851, 9.705, 5.501], [-3.943, 5.808, 5.501], [-0.046, 13.602, 5.501], [-0.046, 1.911, 5.501], [-0.046, 5.808, 5.501], [-0.046, 9.705, 5.501], [-3.943, 9.705, 5.501], [3.851, 5.808, 5.501], [-1.991, 3.857, 5.5], [-1.991, 7.754, 5.5], [-5.888, 7.754, 5.5], [1.906, 3.857, 5.5], [1.906, 7.754, 5.5], [1.906, 11.651, 5.5], [-1.991, 11.651, 5.5], [5.803, 7.754, 5.5], [-1.984, 17.623, 17.614], [-5.848, 13.556, 17.524], [2.008, 17.609, 17.527], [-5.718, 21.368, 17.585], [-5.943, 17.43, 17.581], [-1.866, 21.535, 17.561], [0.278, 15.652, 19.819], [-9.744, 21.399, 17.531], [-1.976, 25.408, 17.547], [0.218, 19.03, 20.278], [-2.823, 15.264, 20.361], [-3.637, 11.678, 20.25], [-2.586, 20.908, 20.702], [-4.537, 18.154, 20.526], [-6.123, 14.485, 20.62], [-4.291, 23.734, 20.168], [-7.551, 19.992, 20.282], [-8.622, 16.574, 20.508], [-2.168, 17.954, 23.384], [-3.9, 14.49, 23.384], [2.162, 18.82, 23.384], [-4.766, 20.552, 23.384], [-6.498, 17.088, 23.384], [-0.436, 21.418, 23.384], [0.43, 15.356, 23.384], [-9.096, 19.686, 23.384], [-3.034, 24.016, 23.384], [-0.003, 18.387, 26.36], [-1.735, 14.923, 26.36], [-3.467, 11.459, 26.36], [-2.601, 20.985, 26.36], [-4.333, 17.521, 26.36], [-6.065, 14.057, 26.36], [-5.199, 23.583, 26.36], [-6.931, 20.119, 26.36], [-8.663, 16.655, 26.36]]}, "work_of_adhesion_is_capped": "The calculated work to part is larger than the metal's own work of cohesion, so the work of adhesion is the latter. The work to part is the interface's, and a margin of under about 0.1 J/m² doesn't settle which would break first.", "notes_on_the_results": {"warnings": ["The first layer's atoms have moved sideways against one another by 1.3 Å in rms, so that layer has turned or rearranged under the rest of the film, and the results are for that structure. In PET-MAD this placing takes 0.21 J/m² to part, against a median of 0.40 for all 16.", "Relaxed from where they part, the two sides would give 0.63 J/m². The work to part is less, since a side lies lower when it's relaxed as it was first made."]}, "run_times": ["search of a film's placings with PET-MAD (156 atoms): 130 s on 16 vCPUs (Intel Xeon).", "r²SCAN+rVV10 relaxation of a slab, 5 runs (36 to 156 atoms): 34 to 4,539 s each on 16 vCPUs (AMD EPYC, Intel Xeon).", "r²SCAN+rVV10 levels of a slab (156 atoms): 228 s on 16 vCPUs (Intel Xeon)."]}